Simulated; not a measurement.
{"formula": "CsBrF6", "space_group": "R-3", "property": "phonon spectrum", "method": {"name": "harmonic phonons by finite displacements in r²SCAN", "program": "The DFT code for the forces and phonopy 4.13 for the interpolation, with our own scripts for the force constants and sums", "known_error": "In our tests of r²SCAN on insulators without moments, the highest optical frequency at Γ, without any longitudinal shift, was typically 1.3% from the measured one (91 crystals) and the entropy at 298 K 1.2% (62), with nine in ten within about 6 and 4%, but one soft polar mode was 30% too low."}, "notes": ["The force constants are from frozen waves at 6 distinct wavevectors, on a superlattice that is at least 14 Å across.", "The LO–TO splitting is from Born charges and ε∞ found by perturbation theory with r²SCAN.", "The optical frequencies at Γ are without the shift of the longitudinal modes.", "The sums over the modes are given whether or not the crystal survives to each temperature, and leave out anharmonicity and thermal expansion.", "An instability between the calculated wavevectors could be missed, as could a weak one to a uniform strain.", "The Debye temperature is that of a Debye spectrum with the same mean frequency, and can lie far from the usual one, which rests on the sound waves.", "Wavevectors q are in the reciprocal axes of the conventional cell.", "The remaining notes are on the crystal's structure and ground state.", "The gap of a halide in r²SCAN is typically 25 to 35% too narrow, by our tests."], "caution": "Some of these results are doubtful; see the notes after them.", "values": {"has_imaginary_modes": false, "highest_frequency_cm-1": 592, "optical_frequencies_at_gamma_cm-1": [67, 67, 67, 70, 74, 74, 153, 153, 165, 183, 183, 196, 239, 241, 241, 426, 426, 473, 484, 484, 558], "highest_longitudinal_frequency_at_gamma_cm-1": 589, "frequencies_at_zone_boundary_cm-1": {"q = (0, 1/2, 1)": [20, 40, 44, 59, 60, 66, 69, 72, 73, 147, 154, 166, 180, 188, 198, 228, 239, 245, 425, 437, 468, 519, 544, 558], "q = (1/2, 0, 1/2)": [35, 47, 49, 49, 60, 63, 65, 79, 82, 151, 158, 166, 181, 190, 199, 234, 238, 242, 424, 428, 472, 485, 558, 592], "q = (0, 0, 3/2)": [49, 49, 53, 59, 65, 65, 65, 67, 67, 147, 147, 166, 183, 183, 206, 229, 229, 242, 433, 433, 512, 512, 512, 558]}, "dispersion_cm-1": {"(ζ, 0, 0)": {"ζ = 0": [0, 0, 0, 67, 67, 70, 74, 74, 85, 153, 158, 165, 183, 184, 196, 239, 241, 241, 426, 426, 473, 484, 558, 588], "ζ = 3/8*": [3, 28, 44, 59, 60, 68, 73, 77, 79, 151, 156, 166, 182, 186, 196, 237, 239, 241, 418, 428, 483, 490, 558, 573], "ζ = 3/4*": [21, 42, 45, 55, 61, 65, 69, 73, 77, 148, 155, 166, 181, 186, 199, 231, 235, 245, 423, 431, 491, 514, 542, 558], "ζ = 9/8*": [23, 39, 42, 58, 64, 66, 69, 72, 75, 150, 153, 166, 182, 185, 200, 231, 234, 246, 425, 430, 498, 524, 528, 558], "ζ = 3/2": [20, 40, 44, 59, 60, 66, 69, 72, 73, 147, 154, 166, 180, 188, 198, 228, 239, 245, 425, 437, 468, 519, 544, 558]}, "(ζ, ζ, 0)": {"ζ = 0": [0, 0, 0, 67, 67, 70, 74, 74, 85, 153, 158, 165, 183, 184, 196, 239, 241, 241, 426, 426, 473, 484, 558, 588], "ζ = 1/6*": [5, 19, 37, 62, 62, 71, 72, 74, 82, 153, 157, 166, 182, 185, 196, 238, 240, 241, 419, 427, 480, 489, 558, 578], "ζ = 1/4*": [10, 28, 47, 58, 60, 69, 72, 73, 78, 151, 156, 166, 181, 186, 196, 235, 240, 242, 418, 429, 477, 499, 559, 568], "ζ = 1/3*": [15, 36, 46, 58, 62, 68, 70, 73, 74, 149, 155, 166, 180, 187, 197, 232, 240, 244, 420, 433, 473, 509, 556, 559], "ζ = 1/2": [20, 40, 44, 59, 60, 66, 69, 72, 73, 147, 154, 166, 180, 188, 198, 228, 239, 245, 425, 437, 468, 519, 544, 558]}, "(0, 0, ζ)": {"ζ = 0": [0, 0, 0, 67, 67, 67, 74, 74, 95, 153, 153, 166, 183, 183, 199, 239, 241, 241, 426, 426, 484, 484, 558, 589], "ζ = 3/8*": [4, 4, 41, 64, 64, 66, 76, 76, 80, 155, 155, 166, 183, 183, 200, 238, 239, 239, 423, 423, 499, 499, 559, 579], "ζ = 3/4": [27, 27, 40, 64, 64, 64, 70, 74, 74, 155, 155, 167, 183, 183, 201, 235, 235, 243, 425, 425, 512, 512, 550, 558], "ζ = 9/8*": [28, 44, 44, 62, 62, 64, 71, 71, 72, 150, 150, 166, 183, 183, 202, 231, 231, 246, 430, 430, 512, 512, 521, 557], "ζ = 3/2": [49, 49, 53, 59, 65, 65, 65, 67, 67, 147, 147, 166, 183, 183, 206, 229, 229, 242, 433, 433, 512, 512, 512, 558]}}, "density_of_states": {"bin_width_cm-1": 40, "percent_of_modes": [6, 30, 1, 8, 16, 9, 4, 0, 0, 0, 8, 2, 6, 7, 2]}, "mean_frequency_cm-1": 218, "mean_frequency_by_element_cm-1": {"Cs": 55, "Br": 284, "F": 234}, "debye_temperature_of_the_mean_frequency_K": 417, "widest_gap_cm-1": 171, "branch_groups": [{"branches": 9, "range_cm-1": [0, 95], "kinetic_energy_percent": {"F": 53, "Cs": 33, "Br": 14}}, {"branches": 2, "range_cm-1": [146, 159], "kinetic_energy_percent": {"F": 93}}, {"branches": 1, "range_cm-1": [165, 167], "kinetic_energy_percent": {"F": 100}}, {"branches": 3, "range_cm-1": [180, 206], "kinetic_energy_percent": {"F": 95}}, {"branches": 3, "range_cm-1": [228, 246], "kinetic_energy_percent": {"F": 100}}, {"branches": 2, "range_cm-1": [417, 437], "kinetic_energy_percent": {"F": 99}}, {"branches": 4, "range_cm-1": [468, 592], "kinetic_energy_percent": {"F": 65, "Br": 35}}], "zero_point_energy_meV_per_atom": 40.5, "vibrational_free_energy_meV_per_atom": {"50 K": 39, "100 K": 34, "200 K": 12, "298 K": -19, "600 K": -156, "1000 K": -395}, "vibrational_entropy_J_per_K_mol_atoms": {"50 K": 6.7, "100 K": 14.6, "200 K": 26.4, "298 K": 34.7, "600 K": 50.9, "1000 K": 63.3}, "isochoric_heat_capacity_J_per_K_mol_atoms": {"50 K": 8.7, "100 K": 14.2, "200 K": 19.6, "298 K": 21.9, "600 K": 24.1, "1000 K": 24.6}, "isochoric_specific_heat_at_298_K_J_per_g_K": 0.537, "mean_on_site_force_constant_N_per_m": {"Cs": 28, "Br": 614, "F": 91}, "rms_displacement_along_one_axis_at_298_K_Å": null, "rms_displacement_along_one_axis_at_0_K_Å": null, "rms_displacement_by_axis_at_298_K_Å": null}, "measured": ["Measured: highest zone-centre phonon 562 cm⁻¹ (powder, Raman)."], "structure": {"cell": {"a": 7.886, "c": 8.006}, "sites": [["Cs", "3a", 0, 0, 0], ["Br", "3b", 0, 0, 0.5], ["F", "18f", 0.0521, 0.2139, 0.6377]], "relaxed_in": "r²SCAN", "starting_structure": "a measured one from the Crystallography Open Database"}, "ground_state": {"method": "r²SCAN", "program": "dft", "energy_above_hull_meV_per_atom": 0, "magnetic_order": "none"}, "notes_on_the_results": {"notes": ["No mode is imaginary at the wavevectors that were calculated. Between them the interpolation dips to 9i cm⁻¹ in a few modes, which is probably its own error. Calculated directly at q = (1/8, 0, 1/8), where it gave 5i, the lowest mode is 10 cm⁻¹.", "The zone's boundary is listed only where a wave doubles the cell. The softest mode there has 45% of its kinetic energy on Cs, 33% on F and 23% on Br, and moves the atoms mostly along c.", "The displacements are unsettled and may be far off, and the sums at 50 to 200 K are less sure than the rest, since they rest on the longest waves, which the interpolation makes too soft.", "The dispersion's lines are in the reciprocal axes of the conventional cell, and run from Γ up to the wave that doubles the primitive cell. A point with * is interpolated, which is least sure for the lowest branches, and can make a real mode imaginary. At ζ = 0 the longitudinal modes have their shift for that direction. Here the interpolation may well make the lowest modes too soft."]}, "run_times": {"this_property": ["r²SCAN single point, 44 runs: from 7 s (8 atoms, 128 k-points) to 28 s (16 atoms, 64 k-points) on 4 vCPUs (AMD EPYC), summing to 14 min.", "r²SCAN single point, 28 runs: from 13 s (32 atoms, 32 k-points) to 38 s (64 atoms, 25 k-points) on 16 vCPUs (AMD EPYC), summing to 11 min.", "r²SCAN DFPT permittivity and Born charges with their ground state (8 atoms, 81 k-points, further k-points of its own for the field's response): 8 s on 16 vCPUs (AMD EPYC).", "phonopy, phonon spectrum and thermal properties from given force constants (8 atoms): 2 s on 4 vCPUs (Intel Xeon).", "phonopy, phonon density of states from given force constants (8 atoms): 1 s on 4 vCPUs (Intel Xeon).", "phonopy, phonon dispersion from given force constants (8 atoms): 1 s on 4 vCPUs (Intel Xeon).", "Together these used 3.9 vCPU-hours."]}}